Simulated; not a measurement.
{"fragment": "SiH4", "formula": "SiH4", "covered_by": "Nb*, 26 in the cell, or 16.9 a nm²", "face": "NbSi₂(10-12)", "about": "Part of a network of reactions for the thermal atomic layer deposition of NbSi2 on itself. The slab was cut from the crystal at rev-vdW-DF2's lattice (a = 4.810, c = 6.607 Å), and is 7.6 Å thick, with its lowest 52% of atoms held and Si outermost. In rev-vdW-DF2 it had the lowest surface energy, by only 1 to 3%, of 24 endings of 6 low-index faces that aren't polar, each in its smallest cell, at chemical potentials midway between those of the film's equilibria with its two neighbouring solids. In rev-vdW-DF2's tests of this slab with Cl, CO and an adatom, a finer k-mesh than the energies' moved an energy of adsorption by up to 0.006 eV (0.5%), a wider cell (where the site was the same) by 0.01 eV (1.0%), and more held layers by 0.03 eV (2.5%), where the percentages are of those energies' mean size.", "method": "Plane-wave PAW DFT in our DFT code. rev-vdW-DF2 made the structures and vibrations, from starts that learned potentials proposed, and r²SCAN+rVV10, optB88-vdW and RPBE are single points on those structures. optB88-vdW is close kin to rev-vdW-DF2, so their agreement shows little. RPBE has no dispersion, so it binds large fragments too weakly, to the slab and to each other. A star marks what is adsorbed. Energies are electronic, with no zero-point energy unless they say so. PET-MAD ran with D3 dispersion. The slab is Nb27Si60, with its lowest 45 atoms held, in a cell of 1.53 nm² by 27.5 Å, with a dipole correction. Its k-mesh is 2×2 shifted for structures and 3×3 shifted for energies, which are extrapolated from a Gaussian smearing of 0.2 eV. Each energy had a search for lower electronic states. rev-vdW-DF2's also tested for a magnet, and the other methods have spin only where it found one. In a bond or a structure the slab's atoms are marked (s) and the layer's (l), and z is from the slab's highest atom under the layer alone. Atoms count as bonded within 1.22 times the sum of their covalent radii plus 0.1 Å, and hollows of different stacking aren't told apart. Wavenumbers are with the slab held still, so by the reduced mass the stretch of a bond to one of its atoms is too low, by up to about half where that atom is much the lighter. The layer is held still too, so the stretch of a heavy atom's bond to one of its light atoms can be several times too low. The layer serves as the surface. Its atoms stay near their places in the lowest arrangement found in which all touch the slab, and none of the slab's moves by over about 1.8 Å. Each energy is taken against that layer alone. Whatever the equation names is added to the whole layer. Whether such a layer would form, or last at a process's temperature, isn't tested here.", "the_layer_alone_in_rev-vdW-DF2": {"copies_by_their_bonds": {"Nb to 1 Si": 9, "Nb to 1 Nb and 2 Si": 4, "Nb to 2 Nb and 5 Si": 3, "Nb to 1 Nb and 3 Si": 3, "Nb to 3 Nb and 4 Si": 3, "Nb to 2 Nb and 3 Si": 2, "Nb to 1 Nb and 1 Si": 1, "Nb to 2 Nb and 4 Si": 1}, "contacts_of_bonding_length_between_copies": {"Nb–Nb": 82}, "it_rebuilds_the_face": "It moves atoms of the slab by up to about 1.8 Å."}, "known_errors": ["Against 9 binding energies of H, O and small molecules on Ru, Rh and Ir, derived from measurements, the mean absolute error was 0.33 eV (29% of the mean size) in rev-vdW-DF2, 0.49 (43%) in r²SCAN+rVV10, 0.33 (29%) in optB88-vdW and 0.29 (25%) in RPBE. In rev-vdW-DF2, all of them were too strong. RPBE's error is mostly that of NH₃ and two alkanes, which it binds too weakly or not at all. In rev-vdW-DF2, 7 differences between them of over 0.2 eV (0.61 on average) were 25% off, and 100% had the right sign. So rev-vdW-DF2 missed our pass mark (0.2 eV and 25%, with differences under 50% off and 85% right in sign). Trends between faces are barely tested. No measured case had a halogen, a precursor or a large ligand, or was on Mo or a compound.", "That check is of clean faces. Among spectators only two values were checked, water's binding among O on Ru and CO's barrier to burning among O on Rh (with 0.44 of a layer, against the measured 0.5), and the mean absolute error was 0.18 eV (20% of the mean size) in rev-vdW-DF2, 0.33 (37%) in r²SCAN+rVV10, 0.18 (21%) in optB88-vdW and 0.27 (30%) in RPBE. These are too few for a pass.", "A lower arrangement may exist. A fragment that is no step's reactant has seldom had such a start.", "Of 161 random states and tops on covered faces, a search twice as long from another seed found one lower by over 0.1 eV for 29 (18%), by 1.12 eV at most, and only a higher one for 25. It found one for 1 of the 2 that had none.", "In 14 random cases with no spin in the narrower cells, VASP's r²SCAN+rVV10 gave the saddles' heights over their two ends within 0.008 eV of this program's on average (1.0% of their mean size), and 0.04 eV at worst."], "search": "The learned potential PET-MAD relaxed 32 starts, and then 16 changes to the lowest. The starts brought the free molecule down onto the layer, and as that could bond its centre to the surface, 24 more were docked. Another learned potential relaxed the lowest again, with more starts. DFT relaxed 6 of the proposed structures. The given state is from one that was taken from the path of a step.", "reaction": "SiH4(g) → SiH4*", "its_energy_eV": {"covered": {"rev-vdW-DF2": -2.32, "r²SCAN+rVV10": -2.56, "optB88-vdW": -2.19, "RPBE": -1.81, "range": "0.75 eV, 34% of their mean size (0.37 eV without RPBE)", "signs": "agree"}}, "in_rev-vdW-DF2": {"bonded": "Si to 4 Nb; H to 2 Nb (×3)", "bonds_to_the_slab_Å": {"Si1–Nb(l)": [2.54, 2.66, 2.68, 2.97], "H2–Nb(l)": [2.0, 2.11], "H3–Nb(l)": [2.04, 2.1], "H4–Nb(l)": [2.0, 2.12]}, "own_bonds_Å": {"Si1–H2": 1.84, "Si1–H3": 1.78, "Si1–H4": 1.8, "Si1–H5": 1.5}, "bader_charge_e": -1.25, "bader_charges_e": {"Si1": 1.06, "H2": -0.52, "H3": -0.6, "H4": -0.56, "H5": -0.63}, "work_function_eV": {"the_layer_alone": 4.15, "with_it": 4.2}, "wavenumbers_cm-1": "166 198 310 385 462 621 687 811 860 905 1014 1091 1124 1197 2107", "structure_Å": "Si1 0.00 0.00 3.62; H2 0.21 -1.70 2.95; H3 1.64 0.07 2.93; H4 -0.01 1.80 3.49; H5 0.56 -0.20 4.99; Nb(l) -1.38 1.45 2.07; Nb(l) -1.56 -1.47 2.05; Nb(l) 1.59 2.00 2.11; Nb(l) 0.91 -0.73 1.21"}, "notes": ["So that value says nothing of the layer's effect, and isn't given."], "doubts": ["Some of these results are doubtful; see the notes after them."], "notes_on_the_results": {"doubts": ["SiH4* moves distant atoms of the slab or the layer by up to 1.12 Å, so its energy may include a change of the face itself.", "In rev-vdW-DF2 2 of 6 starts of SiH4* didn't stay as they were. The lowest of those became SiH3* + H*, 0.48 eV below the given state, which may be short-lived.", "On PET-MAD 26 of 32 starts of SiH4* broke up, so it may split as it lands. Its state is only the lowest that stayed whole.", "The layer itself may not last. In rev-vdW-DF2 a structure of it in which one of the slab's atoms left its site lay 1.15 eV lower, and was set aside."]}, "run_times": ["a search for a fragment's layers with the learned potential PET-MAD (117 atoms): 2,998 s on 16 vCPUs (AMD EPYC).", "anneals by molecular dynamics, and relaxations with a learned potential, and not DFT (113 atoms): 100 s on one shared H100.", "relaxations with a learned potential, and not DFT, 2 runs (113 to 118 atoms): 2 to 27 s each on one shared H100.", "rev-vdW-DF2 relaxation of a slab in our DFT code, 11 runs (113 to 118 atoms): 188 to 440 s each on 16 vCPUs (AMD EPYC, Intel Xeon).", "rev-vdW-DF2 single point on a slab in our DFT code, with a search for lower electronic states, 7 runs (113 to 118 atoms): 35 to 1,297 s each on 16 vCPUs (AMD EPYC, Intel Xeon).", "a search for a fragment's poses with the learned potential PET-MAD (118 atoms): 1,110 s on 16 vCPUs (Intel Xeon).", "r²SCAN+rVV10 single point on a slab in our DFT code, with a search for lower electronic states, 3 runs (113 to 118 atoms): 300 to 848 s each on 16 vCPUs (AMD EPYC, Intel Xeon).", "optB88-vdW single point on a slab in our DFT code, with a search for lower electronic states, 3 runs (113 to 118 atoms): 66 to 182 s each on 16 vCPUs (AMD EPYC, Intel Xeon).", "RPBE single point on a slab in our DFT code, with a search for lower electronic states, 3 runs (113 to 118 atoms): 86 to 145 s each on 16 vCPUs (Intel Xeon).", "rev-vdW-DF2 force constants of an adsorbate by finite differences in our DFT code (118 atoms): 1,034 s on 16 vCPUs (Intel Xeon)."]}